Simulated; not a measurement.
{"formula": "CeFe2GeO6", "space_group": "C2/m", "property": "relaxed structure and formation energy", "method": {"name": "r²SCAN+U (U = 1 eV on Ce and 2.5 eV on Fe)", "program": "dft", "known_error": "On oxides and halides of Ce and uranium in our tests, it missed measured formation enthalpies by 0.04 eV per atom on average."}, "notes": ["A learned potential took the relaxation's first steps, and DFT finished it. No distortion of lower symmetry was looked for, except any that an order of spins or orbitals brings, so the crystal may be unstable against one.", "The hull is built from a list of measured and predicted phases of these elements, in the same method. Most of those were relaxed by a learned potential and then loosely by DFT, which in a few left the potential's cell as it was.", "The energies of the metals with a U, and of O₂, F₂ and Cl₂, each have a shift that is fitted to measured formation enthalpies.", "A label such as O1 counts that element's sites, in the structure's order.", "The formation energy is relative to Ce's fitted energy, Fe's fitted energy, diamond Ge and O₂'s fitted energy.", "Our list of phases has no other structure of this formula, so none was compared.", "Its gap is called direct or indirect in the zone of the magnetic cell, which is twice as large as the crystal's primitive cell and folds its bands.", "In our tests on oxides, the gap in r²SCAN with a U missed measured ones by 0.5 eV on average, and was about as often too wide as too narrow.", "r²SCAN+U can choose the wrong magnetic order, or give one to a crystal that really has none."], "caution": "Some of these results are doubtful; see the notes after them.", "structure": {"cell": {"a": 9.33, "b": 5.679, "c": 5.223, "beta": 122.71}, "sites": [["Ce", "2a", 0, 0, 0], ["Fe", "4i", 0.2586, 0, 0.7188], ["Ge", "2d", 0, 0.5, 0.5], ["O", "4i", 0.2767, 0, 0.1064], ["O", "8j", 0.0857, 0.2695, 0.361]], "relaxed_in": "r²SCAN+U (U = 1 eV on Ce and 2.5 eV on Fe)", "before_relaxation": {"source": "a calculated one from the Alexandria database", "space_group": "C2/m", "cell": {"a": 9.433, "b": 5.73, "c": 5.296, "beta": 122.77}, "sites": [["Ce", "2a", 0, 0, 0], ["Fe", "4i", 0.2578, 0, 0.7171], ["Ge", "2d", 0, 0.5, 0.5], ["O", "4i", 0.2733, 0, 0.1071], ["O", "8j", 0.0844, 0.2685, 0.3583]]}}, "values": {"formation_energy_eV_per_atom": -2.117, "energy_above_hull_meV_per_atom": 216, "band_gap_eV": 1.13, "gap_is_direct": false, "least_direct_gap_eV": 1.15, "density_g_per_cm3": 6.0, "volume_Å3_per_atom": 11.64, "magnetic_order": "antiferromagnetic", "kind_of_order_is_decided_in_this_method": true, "net_moment_μB_per_formula_unit": 0.0, "dimensions_of_bonding": 3, "is_polar": false, "nearest_neighbours_Å": {"Ge–O": 1.87, "Fe–O": 1.94, "Ce–O": 2.22}, "neighbours": {"Ce": "6 O (4 at 2.22 and 2 at 2.33 Å) [CeO₆ octahedron]", "Fe": "5 O (1 at 1.94, 2 at 2.16 and 2 at 2.28 Å) [distorted FeO₅ square pyramid]", "Ge": "6 O (4 at 1.87 and 2 at 1.98 Å) [GeO₆ octahedron]", "O1": "1 Fe at 1.94 Å, 1 Ge at 1.98 Å (Fe–O–Ge 122°) and 1 Ce at 2.33 Å", "O2": "1 Ge at 1.87 Å, 2 Fe at 2.16 and 2.28 Å and 1 Ce at 2.22 Å"}, "shortest_distances_of_other_pairs_Å": {"Fe–Ge": 3.03, "Ce–Fe": 3.18, "Fe–Fe": 3.59, "Ce–Ge": 3.86}, "lowest_mixture_of_other_formulas": [{"formula": "Fe2GeO4", "space_group": "Fd-3m", "share_of_atoms": 0.7, "formation_energy_eV_per_atom": -1.718, "structure_is_from": "the Materials Project"}, {"formula": "CeO2", "space_group": "Fm-3m", "share_of_atoms": 0.3, "formation_energy_eV_per_atom": -3.768, "structure_is_from": "the Materials Project"}], "energy_above_that_mixture_meV_per_atom": 216}, "notes_on_the_results": {"notes": ["Through its 6 O, Ce shares edges with 2 Fe, and corners with 6 Fe and 6 Ge. Through its 5 O, Fe shares edges with 1 Ce, 2 Fe and 1 Ge, and corners with 3 Ce and 3 Ge. Through its 6 O, Ge shares edges with 2 Fe, and corners with 6 Ce and 6 Fe.", "Occupations of the f and d shells' natural orbitals, out of 1 for each spin, with U = 1 eV on Ce and 2.5 eV on Fe: Ce, majority 0.13, 0.12, 0.09, 0.04 × 2, 0.03, 0.01 and minority 0.12, 0.11, 0.10, 0.05, 0.04, 0.03, 0.00; Fe, majority 1.00 × 2, 0.99 × 2, 0.98 and minority 0.98, 0.09, 0.08, 0.06 × 2.", "The electrons with a U may settle in several states, and this is the lowest that a search found in this cell."]}, "run_times": {"relaxation_and_ground_state": ["The learned potential PET-OMat, first guess at the structure, which DFT may not use (10 atoms): 7 s on 4 vCPUs (AMD EPYC).", "r²SCAN+U single point, 18 runs: from 19 s (20 atoms, 24 k-points, spin-polarised, light settings) to 56 s (20 atoms, 50 k-points, spin-polarised, light settings) on 4 vCPUs (Intel Xeon), summing to 11 min.", "r²SCAN+U single point, 7 runs (spin-polarised): from 6 s (20 atoms, 40 k-points, light settings) to 50 s (20 atoms, 168 k-points) on 16 vCPUs, summing to 2.6 min.", "r²SCAN+U search for the lowest filling of the orbitals, 2 runs (spin-polarised, light settings): 20 s (20 atoms, 12 k-points) and 1.9 min (10 atoms, 3×3×3 k-mesh) on 4 vCPUs (Intel Xeon).", "r²SCAN+U relaxation (10 atoms, 72 k-points, spin-polarised, 8 steps): 57 s on 16 vCPUs (Intel Xeon).", "r²SCAN+U single point with band energies, 3 runs (20 atoms, 168 k-points, spin-polarised): from 18 s (bands at 10 k-points) to 63 s (bands at 98 k-points) on 16 vCPUs, summing to 1.7 min.", "Together these used 2.3 vCPU-hours."]}}